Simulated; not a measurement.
{"formula": "EuZnSi", "space_group": "P6_3/mmc", "property": "electric field gradients and quadrupole couplings", "method": {"name": "r²SCAN", "program": "dft", "known_error": "In our tests on 74 crystals, none a known magnet or with a U, 83 quadrupole couplings lay typically 10% from the measured ones, but small ones can be far off, and in four salts with nearly degenerate d orbitals Fe's Mössbauer splittings were mostly 1.6 to 3 times too large."}, "notes": ["The gradients are for atoms at rest. Vzz is the tensor's principal value of largest size. A coupling is the size of eQVzz/h, for the isotope's tabulated quadrupole moment Q (Stone, IAEA, INDC(NDS)-0833, 2021).", "Spin–orbit coupling is left out, which can move the gradients at and beside Eu. In our tests it moved some heavy elements' by next to nothing, and Bi's in Bi₂Se₃ by over half.", "We haven't compared a gradient at Eu with measurement, so the known error doesn't cover it.", "The gradients are those of the magnetic state, whose order, uneven filling of the orbitals or slight distortion can give a site a gradient or an asymmetry that the structure's symmetry forbids. Where it makes a site's atoms differ, the largest is given. An NQR line leaves out the hyperfine field of that order, which would split it.", "The remaining notes are on the crystal's structure and ground state.", "r²SCAN puts Eu's filled 4f levels too high, which narrows the gap of a compound of divalent Eu or closes it, and its volume can be 5% too small.", "r²SCAN can choose the wrong magnetic order in a metal."], "caution": "Some of these results are doubtful; see the notes after them.", "structure": {"cell": {"a": 4.208, "c": 8.608}, "sites": [["Eu", "2a", 0, 0, 0], ["Zn", "2c", "1/3", "2/3", 0.25], ["Si", "2d", "1/3", "2/3", 0.75]], "relaxed_in": "r²SCAN", "starting_structure": "a measured one from the Crystallography Open Database"}, "values": {"sites": {"Eu": {"Vzz_1e21_V_per_m2": -1.07, "asymmetry": 0.0, "isotope": "151Eu", "quadrupole_coupling_size_MHz": 23.3, "highest_NQR_line_MHz": 7.0}, "Zn": {"Vzz_1e21_V_per_m2": 8.9, "asymmetry": 0.0, "Vzz_axis": "along c", "isotope": "67Zn", "quadrupole_coupling_size_MHz": 26.2, "highest_NQR_line_MHz": 7.87}, "Si": {"Vzz_1e21_V_per_m2": -0.93, "asymmetry": 0.0}}}, "ground_state": {"method": "r²SCAN", "program": "dft", "energy_above_hull_meV_per_atom": 0, "magnetic_order": "ferromagnetic"}, "notes_on_the_results": {"notes": ["At Eu and Si, a coarser mesh of k-points may change the gradient by up to a quarter, or by 0.04 × 10²¹ V/m² where it is small.", "The remaining notes are on the crystal's structure and ground state.", "Learned potentials relaxed some other structures of this formula and put them higher, and DFT didn't calculate them, so one may still be lower."]}, "run_times": {"this_property": ["r²SCAN single point with electric field gradients, 2 runs (6 atoms, spin-polarised): 34 s (3,630 k-points) and 37 s (1,800 k-points) on 16 vCPUs."]}}